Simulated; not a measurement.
{"formula": "KTc(PO4)2", "space_group": "R-3", "property": "relaxed structure and formation energy", "method": {"name": "r²SCAN", "program": "dft", "known_error": "On oxides and halides in our tests, it missed measured formation enthalpies by 0.07 eV per atom and volumes by 1% on average. Its competing phases and elements may have used any of our builds. Put on one zero, their energies agreed within 0.13 meV per atom in nine of ten, but about one magnetic run in fifty ended in another state."}, "notes": ["A learned potential took the relaxation's first steps, and DFT finished it. No distortion of lower symmetry was looked for, except any that an order of spins or orbitals brings, so the crystal may be unstable against one.", "The hull is built from a list of measured and predicted phases of these elements, in the same method. Most of those were relaxed by a learned potential and then loosely by DFT, which in a few left the potential's cell as it was.", "In our tests the cohesive energies of 22 transition metals missed by 0.4 eV per atom on average, and a compound carries its elements' errors in proportion.", "The density takes Tc's mass number as 98.", "A label such as O1 counts that element's sites, in the structure's order.", "The formation energy is relative to bcc K, hcp Tc, black P (measured enthalpies usually start from red P or else from white P, which lies higher) and O₂ molecules.", "Our list of phases has no other structure of this formula, so none was compared.", "Technetium has no stable isotope, so this crystal is radioactive.", "Without a U, r²SCAN can turn an insulating oxide or halide with moments into a metal.", "r²SCAN can give a metal moments that are too large, or that the real one lacks, and can choose the wrong order."], "caution": "Some of these results are doubtful; see the notes after them.", "values": {"formation_energy_eV_per_atom": -2.138, "energy_above_hull_meV_per_atom": 38, "cohesive_energy_eV_per_atom": 5.19, "band_gap_eV": 0.0, "states_at_fermi_level_per_eV_per_atom": 0.1, "unenhanced_sommerfeld_coefficient_mJ_per_K2_per_mol_of_atoms": 0.24, "density_g_per_cm3": 3.25, "volume_Å3_per_atom": 13.92, "magnetic_order": "ferromagnetic", "kind_of_order_is_decided_in_this_method": false, "net_moment_μB_per_formula_unit": 2.0, "dimensions_of_bonding": 3, "is_polar": false, "nearest_neighbours_Å": {"P–O": 1.48, "Tc–O": 1.94, "K–O": 2.94}, "neighbours": {"K": "12 O (6 at 2.94 and 6 at 3.54 Å)", "Tc": "6 O at 1.94 Å [TcO₆ octahedron]", "P": "4 O (1 at 1.48 and 3 at 1.56 Å)", "O1": "1 P at 1.48 Å and 3 K at 2.94 Å", "O2": "1 P at 1.56 Å, 1 Tc at 1.94 Å (P–O–Tc 137°) and 1 K at 3.54 Å"}, "shortest_distances_of_other_pairs_Å": {"K–P": 3.71}, "lowest_mixture_of_other_formulas": [{"formula": "TcP2O7", "space_group": "P2_1", "share_of_atoms": 0.556, "formation_energy_eV_per_atom": -2.136, "structure_is_by_analogy": true}, {"formula": "KPO3", "space_group": "P2_1/c", "share_of_atoms": 0.278, "formation_energy_eV_per_atom": -2.45, "structure_is_from": "the Materials Project"}, {"formula": "KTcO4", "space_group": "I4_1/a", "share_of_atoms": 0.167, "formation_energy_eV_per_atom": -1.85, "structure_is_from": "the Materials Project"}], "energy_above_that_mixture_meV_per_atom": 38}, "structure": {"cell": {"a": 4.8, "c": 25.12}, "sites": [["K", "3a", 0, 0, 0], ["Tc", "3b", 0, 0, 0.5], ["P", "6c", 0, 0, 0.2352], ["O", "6c", 0, 0, 0.2942], ["O", "18f", 0.0161, 0.3836, 0.8788]], "relaxed_in": "r²SCAN", "before_relaxation": {"source": "a calculated one from the Alexandria database", "space_group": "R-3", "cell": {"a": 4.914, "c": 25.648}, "sites": [["K", "3a", 0, 0, 0], ["Tc", "3b", 0, 0, 0.5], ["P", "6c", 0, 0, 0.234], ["O", "6c", 0, 0, 0.2924], ["O", "18f", 0.017, 0.3941, 0.8781]]}}, "notes_on_the_results": {"notes": ["The states at the Fermi level are averaged over about 0.1 eV. Its bands overlap so little that this average may be what gives it most of them, so they and the Sommerfeld coefficient are only rough.", "Through its 6 O, Tc shares corners with 6 P. Through its 4 O, P shares corners with 3 Tc. That count leaves out K.", "The magnetic order is undecided, since the lowest states are too close to rank with confidence.", "The Tc ions lie on a symmetry axis and, by a rough count from the net moment, may have their d level partly filled, and no run started from a Jahn–Teller distortion that alternates from ion to ion. So r²SCAN could have missed a gap that needs such a distortion, or an order of the orbitals or charges.", "It has no gap, as the valence and conduction bands overlap, by at least 0.04 eV."]}, "run_times": {"relaxation_and_ground_state": ["The learned potential PET-MAD, first guess at the structure, which DFT may not use (12 atoms): 9 s on 4 vCPUs (AMD EPYC).", "r²SCAN single point, 4 runs (12 atoms): from 10 s (196 k-points, light settings) to 16 s (200 k-points, spin-polarised, light settings) on 4 vCPUs (Intel Xeon), summing to 54 s.", "r²SCAN single point, 6 runs (spin-polarised): from 9 s (24 atoms, 100 k-points, light settings) to 22 s (12 atoms, 578 k-points) on 16 vCPUs, summing to 93 s.", "r²SCAN relaxation (12 atoms, 256 k-points, spin-polarised, 6 steps): 17 s on 16 vCPUs (Intel Xeon).", "r²SCAN single point with band energies, 3 runs (12 atoms, 578 k-points, spin-polarised): from 13 s (bands at 25 k-points) to 48 s (bands at 244 k-points) on 16 vCPUs (Intel Xeon), summing to 77 s.", "Together these used 54 vCPU-minutes."]}}